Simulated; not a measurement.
{"property": "capture of carriers at a defect's level", "host": "4H-SiC", "formula": "SiC", "space_group": "P6_3mc", "defect": "B on a site of Si next to Sc on a site of Si", "symbol": "B_Si–Sc_Si", "level": "(-1/-2)", "lies_on": "the hexagonal site of Si and the quasi-cubic site of Si", "series": ["Capture at the levels of B_Si–Sc_Si in 4H-SiC", "Capture at the (-1/-2) level of B_Si in 4H-SiC, alone and with a neighbouring defect", "Capture at the (-1/-2) level of Sc_Si in 4H-SiC, alone and with a neighbouring defect"], "method": "Every value is calculated by DFT, and not measured, in our plane-wave PAW DFT code. Each is under its method's name: the screened hybrid HSE06; DD-r²SCAN, which is r²SCAN with a share of 1/ε∞ = 0.151 of unscreened exact exchange; the middle-range hybrid HISS; or plain r²SCAN, whose gap is too narrow. The cell has 160 sites, on r²SCAN's lattice, with a shifted 2×2×2 k-mesh and smooth cutoffs centred on 390 eV (HSE06, DD-r²SCAN, HISS and r²SCAN). Each charge's start came from a search of many sites, shapes and spins in r²SCAN and HSE06, on an earlier build. HSE06 relaxed those starts. To find two states that a downhill path joins, one charge's structure is then given the other charge and relaxed. Each method relaxed both states at those spins, and followed each along the line through the minima, with closed shells kept unpolarised. Lower electronic states were searched for at both minima's structures, and not at the other points. The points take a looser SCF tolerance than the default, which moved a test's energy by under 0.2 meV. Where the carrier leaves its orbital on the defect, the difference of the two curves is extended as a straight line. Levels have Kumagai and Oba's correction (Phys. Rev. B 89, 195205), and count from that method's own band edges. The ions beyond the cell are added, as a second vibration that a point charge displaces, to the relaxation energies, Huang–Rhys factors, light, barriers and cross-sections. Cross-sections follow Alkauskas, Yan and Van de Walle (Phys. Rev. B 90, 075202), on each method's anharmonic curves. All take HSE06's electron–phonon coupling with the bands within 26 meV of the edge, uncorrected for the cell's charge, and a point charge's Sommerfeld factor at HSE06's harmonic mean mass. That analysis is by our own code. There is no spin–orbit coupling, dispersion term, vibrational entropy or narrowing of the gap by vibrations.", "lab_check": {"result": "This kind missed most of the marks that were set before it was compared with measurements. Only its levels passed. The figures are HSE06's, mostly for Si, Ge and GaN, and no gate oxide or silicon nitride was checked.", "levels": "Passed in HSE06 and DD-r²SCAN, and missed in the other two. 55 of 57 were found, and missed by 0.13 eV on average (10% of the gap), and by up to 0.67. DD-r²SCAN's missed by 0.13, HISS's by 0.18 and r²SCAN's by 0.28. Differences within a host missed by 0.14 eV, which is 90% of their mean size, though those over 0.2 eV had the right sign in 93% of pairs. The only three in oxides (Ga₂O₃ and ZnO) were all about 0.4 eV too shallow (34 to 71% of their depth). HSE06's gaps of GaN and AlN are 8% too narrow, and the other hybrids' 5 to 16% too wide. Oxides' gaps may be further off.", "relaxation_energies": "Missed. 20 were too large by 0.17 eV on average (53% of the measured mean), as an offset and not a factor, and the other hybrids' were larger still. In GaN about 0.07 eV of that comes from how the measured ones are defined. Changes within a host were good to 28%, and those over 0.1 eV had the right sign in 96% of pairs. Ten phonon energies were 37% too low, largely as they leave out the ions beyond the cell.", "light": "Missed. All 16 energies were too low, by 0.45 eV on average (17%; DD-r²SCAN's missed by 12% and HISS's by 11%) and by up to 1.3 in ZnO, though changes over 0.2 eV within a host all had the right sign. Ten widths in GaN were within 11% on average, but their order was unreliable.", "cross_sections": "Missed badly. 30 of 44 got a value. The 16 that release under three times their relaxation energy were off by a median factor of 10, and by up to 10⁵. The other 14 were off by a median factor of about 6,000, and by up to 10¹⁰ or more, nearly all too low, as were all 7 at attractive centres.", "barriers": "Missed. The cross-sections' own had a value for only 11, which missed by 0.02 eV on average, or as much as their size. Of the 16 classical barriers on the curves, 8 were under 0.1 eV, and the rest were 0.12 to 2.3 eV. So a high barrier or a small cross-section here doesn't show that the real capture is slow."}, "known_error": "A random sample, of 69 levels of 25 defects, was repeated in HSE06 in a cell about twice as large, at one k-point. In gaps over 2 eV the levels moved by 0.3% of the gap on average, the relaxation energies by 1.5% of their mean and the barriers by 5% of theirs. In narrower gaps those were 1.3%, 7% and 27%, the last mostly in a few cases. Cross-sections typically moved under twofold, but at worst by over 10⁵ (in Ge). By the later, fuller set of those repeats, about one in nine distances between the minima, and one in seven Huang–Rhys factors, moved by 10% or more. Searching 26 crossings in all coordinates changed their barriers by about 20% of their mean, and lowered 5 by over 0.1 eV. In a small cell, VASP's HSE06 repeated 172 sums of the two relaxation energies to 0.3% of their mean in the wider gaps, and to 0.5% in the narrower. In one more it ended in another electronic state, and was 55% higher. A barrier that rests on an extended curve is rough. Searching 61 defects again, with three times the random moves, found a lower state at 7 of their 183 stable charges (4%).", "definitions": "Q is the mass-weighted distance along the straight line from the higher charge's minimum (x = 0) to the lower's (x = 1). A charge's relaxation energy is its energy at the other's structure above its own minimum. Its phonon energy is from the cell's curvature along Q about that minimum, and its Huang–Rhys factor counts the phonons in its relaxation. A barrier on the curves is the least classical energy at which the two states meet, with the carrier at its band's edge. Tunnelling or a crossing off the line can make a real activation energy far lower, and a repulsive centre's field adds to it. Marcus's is (released − λ)²/4λ, for the mean relaxation energy λ, where the two are within twofold. A capture is inverted if it releases more than the final charge's relaxation energy. Light's energies are vertical ones, between the level and that band's edge. They're given where they lie in the gap and both charges keep the carrier on the defect, and don't show that it glows. A width is at half height, for a Gaussian. It takes one vibration along the line for all those in the cell, and so is narrower than they would give wherever soft and stiff ones both take part. A cross-section is for direct capture by many phonons alone, into one final structure, and is the coefficient over √(3kT/m), with the density-of-states mass. It leaves out capture through excited or hydrogen-like states, other vibrations, Auger capture and light, so a real one can be far larger. The carrier is taken to be in its band, though many oxides trap holes by themselves. A host's atom between the sites, with an empty site beside it, has sometimes just swung aside by about 1 Å, with its bonds whole. A small v is a vacancy.", "notes_with_values_in_HSE06_unless_they_name_another_method": ["Some of these results are doubtful; see the notes after them."], "band_gap_eV": {"HSE06": 3.14, "DD-r²SCAN": 3.5, "HISS": 3.68, "r²SCAN": 2.61}, "level_above_valence_band_eV": {"HSE06": 1.46, "DD-r²SCAN": 1.64, "HISS": 1.75, "r²SCAN": 1.16}, "distance_between_the_minima_u½Å": {"HSE06": 0.97, "DD-r²SCAN": 0.97, "HISS": 0.97, "r²SCAN": 0.94}, "longest_move_of_an_atom_Å": {"HSE06": 0.12, "DD-r²SCAN": 0.12, "HISS": 0.12, "r²SCAN": 0.12}, "part_of_each_relaxation_energy_from_ions_beyond_the_cell_eV": 0.09, "states": [{"charge": -1, "net_spin_μB": 1, "structure_in_HSE06": "One Sc lies on a 4-fold site of Si, with 5 C at 2.09 to 2.81 Å. One B lies on a 4-fold site of Si, with 4 C at 1.69 to 1.81 Å. Those two atoms are 2.91 Å apart.", "relaxation_energy_eV": {"HSE06": 0.4, "DD-r²SCAN": 0.42, "HISS": 0.47, "r²SCAN": 0.34}, "phonon_energy_meV": {"HSE06": 53, "DD-r²SCAN": 55, "HISS": 59, "r²SCAN": 50}, "Huang_Rhys_factor": {"HSE06": 6.5, "DD-r²SCAN": 6.7, "HISS": 7.2, "r²SCAN": 5.7}}, {"charge": -2, "net_spin_μB": 0, "structure_in_HSE06": "One Sc lies on a 4-fold site of Si, with 5 C at 2.09 to 2.87 Å. One B lies on a 4-fold site of Si, with 4 C at 1.69 to 1.85 Å. Those two atoms are 2.95 Å apart.", "relaxation_energy_eV": {"HSE06": 0.42, "DD-r²SCAN": 0.44, "HISS": 0.49, "r²SCAN": 0.38}, "phonon_energy_meV": {"HSE06": 55, "DD-r²SCAN": 57, "HISS": 61, "r²SCAN": 53}, "Huang_Rhys_factor": {"HSE06": 6.8, "DD-r²SCAN": 7.0, "HISS": 7.3, "r²SCAN": 6.2}}], "electron_capture": {"reaction": "B_Si–Sc_Si(-1) + e⁻ → B_Si–Sc_Si(-2)", "centre": "repulsive", "energy_released_eV": {"HSE06": 1.68, "DD-r²SCAN": 1.87, "HISS": 1.93, "r²SCAN": 1.45}, "Marcus's_barrier_eV": {"HSE06": 0.99, "DD-r²SCAN": 1.21, "HISS": 1.1, "r²SCAN": 0.83}, "emitted_light_eV": {"HSE06": 1.26, "DD-r²SCAN": 1.43, "HISS": 1.45, "r²SCAN": 1.07}, "its_width_at_0_K_eV": {"HSE06": 0.4, "DD-r²SCAN": 0.41, "HISS": 0.43, "r²SCAN": 0.38}, "absorbed_light_that_frees_the_carrier_eV": {"HSE06": 2.08, "DD-r²SCAN": 2.28, "HISS": 2.41, "r²SCAN": 1.79}, "doubts_on_the_cross_section": "In HSE06 the capture releases over three times its relaxation energy, where one vibration gives far too little, and other routes usually take over.", "direct_multiphonon_cross_section_at_300_K_cm²": {"HSE06": 2.2e-23, "DD-r²SCAN": 1.7e-24, "HISS": 2.9e-24, "r²SCAN": 3.4e-22}, "its_range_among_the_hybrids_in_decades": 1.1, "in_HSE06": {"coupling_eV_per_u½Å": 0.022, "coupling_taken_at": "B_Si–Sc_Si(-2)", "Sommerfeld_factor_at_300_K": 0.014, "coefficient_at_300_K_cm³_per_s": 4.3e-16, "cross_section_cm²": {"150 K": 2.7e-24, "450 K": 1.3e-22}, "its_activation_energy_near_300_K_eV": 0.1}}, "hole_capture": {"reaction": "B_Si–Sc_Si(-2) + h⁺ → B_Si–Sc_Si(-1)", "centre": "attractive", "energy_released_eV": {"HSE06": 1.46, "DD-r²SCAN": 1.64, "HISS": 1.75, "r²SCAN": 1.16}, "barrier_rests_on_an_extended_curve_in": "HSE06, DD-r²SCAN, HISS and r²SCAN", "barrier_on_the_curves_eV": {"r²SCAN": "0.6 to 1.0, by where the extension begins"}, "Marcus's_barrier_eV": {"HSE06": 0.68, "DD-r²SCAN": 0.85, "HISS": 0.83, "r²SCAN": 0.45}, "emitted_light_eV": {"HSE06": 1.06, "DD-r²SCAN": 1.22, "HISS": 1.27, "r²SCAN": 0.82}, "its_width_at_0_K_eV": {"HSE06": 0.37, "DD-r²SCAN": 0.38, "HISS": 0.42, "r²SCAN": 0.34}, "absorbed_light_that_frees_the_carrier_eV": {"HSE06": 1.88, "DD-r²SCAN": 2.08, "HISS": 2.24, "r²SCAN": 1.54}, "doubts_on_the_cross_section": "In HSE06 the capture releases over three times its relaxation energy, where one vibration gives far too little, and other routes usually take over. An attractive centre often captures much faster through its hydrogen-like states.", "direct_multiphonon_cross_section_at_300_K_cm²": {"HSE06": 6e-18, "DD-r²SCAN": 4.1e-19, "HISS": 8.6e-19}, "its_range_among_the_hybrids_in_decades": 1.2, "in_HSE06": {"coupling_eV_per_u½Å": 0.074, "coupling_taken_at": "B_Si–Sc_Si(-1)", "Sommerfeld_factor_at_300_K": 27.0, "coefficient_at_300_K_cm³_per_s": 5.4e-11, "cross_section_cm²": {"150 K": 7.2e-18, "450 K": 8.7e-18}, "its_activation_energy_near_300_K_eV": 0.01}}, "agreement_between_methods": {"the_level_lies": {"in the gap's lower half": "HSE06, DD-r²SCAN, HISS and r²SCAN"}, "the_lower_barrier_on_the_curves_is": {"the electron's": "HSE06 and DD-r²SCAN", "the hole's": "HISS"}, "the_electron's_capture_is": {"inverted": "HSE06, DD-r²SCAN, HISS and r²SCAN"}, "the_hole's_capture_is": {"inverted": "HSE06, DD-r²SCAN, HISS and r²SCAN"}, "range_of_λ_among_the_hybrids_as_percent_of_its_mean": 16}, "atoms_in_HSE06": {"orbital_that_takes_the_carrier": "By Löwdin's projections at x = 0.5 and one k-point, which can make like atoms differ, it has 49% on C1 (mostly p), 13% on Sc1 (mostly d) and 6% on C4 (mostly p), and 5% on the half of the atoms that is furthest from the defect.", "bonds_and_near_distances_that_change_most_Å_from_-1_to_-2": ["C4–Sc1 2.810 → 2.873", "C1–Si1 1.882 → 1.822", "C1–Si2 1.882 → 1.822", "C1–Sc1 2.146 → 2.091", "C4–B1 1.815 → 1.852", "Si2–C8 1.895 → 1.923"], "columns": "atom | place at x = 0, in Å from the defect's middle | move to x = 1, in Å | moments at x = 0 and 1, in μB | Bader charges likewise", "nearest_atoms": ["Sc1 | -0.76 -0.44 1.16 | -0.05 -0.03 0.05 | 0.13 0.00 | 1.80 1.80", "B1 | 0.76 0.44 -1.16 | 0.01 0.00 0.04 | 0.02 0.00 | 1.72 1.73", "C1 | 1.01 0.58 0.50 | -0.10 -0.06 0.05 | 0.47 0.00 | -2.21 -2.62", "C2 | 2.14 -0.44 -1.74 | 0.00 0.00 0.00 | 0.02 0.00 | -2.68 -2.71", "C3 | 0.69 2.08 -1.73 | 0.00 0.00 0.00 | 0.02 0.00 | -2.68 -2.71", "C4 | -0.76 -0.44 -1.65 | -0.01 -0.01 -0.01 | 0.04 0.00 | -2.61 -2.65", "C5 | -2.58 0.49 0.70 | -0.02 0.02 -0.02 | 0.01 0.00 | -2.75 -2.79", "C6 | -0.86 -2.48 0.70 | 0.01 -0.03 -0.02 | 0.01 0.00 | -2.75 -2.79", "C7 | -0.85 -0.49 3.36 | -0.01 0.00 0.04 | 0.00 0.00 | -2.76 -2.78", "Si1 | 0.71 2.23 1.37 | 0.02 -0.07 -0.03 | 0.04 0.00 | 2.84 2.85", "Si2 | 2.28 -0.50 1.37 | -0.05 0.05 -0.03 | 0.04 0.00 | 2.84 2.85", "C8 | 2.22 -0.49 3.26 | 0.00 0.00 0.00 | 0.00 0.00 | -2.86 -2.86"]}, "curves_in_HSE06": {"columns": "x | Q in u½Å | the cell's energy in eV above its own minimum, of B_Si–Sc_Si(-1) | of B_Si–Sc_Si(-2). Brackets mark a point that the curve leaves out, as one charge's electrons are changing their state there or before it, and a dash one that wasn't obtained.", "points": ["-2.91 | -2.83 | 2.584 | 4.371", "-2.11 | -2.05 | 1.390 | 2.910", "-0.66 | -0.65 | 0.141 | 0.899", "0.00 | 0.00 | 0.000 | 0.333", "0.25 | 0.24 | 0.020 | 0.189", "0.50 | 0.49 | 0.079 | 0.084", "0.75 | 0.73 | 0.175 | 0.021", "1.00 | 0.97 | 0.308 | 0.000", "1.64 | 1.60 | 0.786 | 0.143", "2.32 | 2.25 | (1.417) | 0.601", "3.01 | 2.92 | – | 1.398", "3.74 | 3.63 | – | 2.595"]}, "host_crystal": {"primitive_cell_Å": ["3.0779 0.0000 0.0000", "-1.5390 2.6655 0.0000", "0.0000 0.0000 10.0772"], "supercell_matrix": [[0, 4, 0], [2, -1, -1], [-5, -2, 0]], "nearest_image_Å": 12.3, "means_over_directions_in_r²SCAN": {"optical_permittivity": 6.64, "static_permittivity": 10.0, "mean_longitudinal_optical_phonon_meV": 121}, "masses_of_one_band_and_valley_in_HSE06": {"electron": {"density_of_states": 0.35, "harmonic_mean": 0.34}, "hole": {"density_of_states": 1.6, "harmonic_mean": 0.68}}}, "notes_on_the_results": {"notes_with_values_in_HSE06_unless_they_name_another_method": ["In the search for starts this pair at -2 lay above its separated parts at every Fermi level, so there it isn't bound, and would last only while they can't move."]}, "run_times": ["HSE06 relaxation and search for lower electronic states in our DFT code, 3 runs (160 atoms): 20 to 31 s each on one H100.", "HSE06 in our DFT code: both charges' relaxations, the points of both curves, and the searches for lower electronic states (160 atoms): 170 s on one H100.", "HSE06 relaxation of the perfect supercell, and band edges in the primitive cell, in our DFT code (160 atoms): 12 s on one H200.", "HSE06 electron–phonon couplings with the band edges in our DFT code (160 atoms): 101 s on one H100.", "DD-r²SCAN in our DFT code: both charges' relaxations, the points of both curves, and the searches for lower electronic states (160 atoms): 209 s on one H100.", "DD-r²SCAN relaxation of the perfect supercell, and band edges in the primitive cell, in our DFT code (160 atoms): 15 s on one H100.", "HISS in our DFT code: both charges' relaxations, the points of both curves, and the searches for lower electronic states (160 atoms): 227 s on one H100.", "HISS relaxation of the perfect supercell, and band edges in the primitive cell, in our DFT code (160 atoms): 33 s on one H200.", "r²SCAN in our DFT code: both charges' relaxations, the points of both curves, and the searches for lower electronic states (160 atoms): 915 s on 32 vCPUs (AMD EPYC 9755).", "r²SCAN relaxation of the perfect supercell, and band edges in the primitive cell, in our DFT code (160 atoms): 17 s on 32 vCPUs (AMD EPYC)."]}